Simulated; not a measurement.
{"formula": "Ag2SeO3", "space_group": "P2_1/c", "property": "point defect", "of": {"defect": "F on O's site", "site": ["O", "4e", 0.3124, 0.2186, 0.812]}, "method": {"name": "HSE06 supercell at one k-point, with the atoms held where r²SCAN left them after a search in PBEsol, and corrected for its size", "program": "VASP 6.6.1, with our DFT code for the band gap and the permittivities, and pydefect 0.10.1 for the correction", "known_error": "Twenty donors' levels were 0.13 eV from measured ones on average, but the eight deeper than 0.1 eV were 0.3 off and the worst 1.2."}, "notes": ["Charges from +1 to −1 were calculated, in a supercell of 96 atoms whose images lie 11.9 Å apart. There, at one mean-value k-point, away from Γ, VASP relaxed twelve defect structures with PBEsol, and then, with r²SCAN, the best at each charge that the defect held. A relaxation stops, often at its first step in the second functional, once it is predicted to gain under 4 meV more in the first or 8 meV in the second, and that gain is counted. One that runs out of steps may have up to 50 meV left. The size correction (after Kumagai and Oba) uses a static permittivity of 8.4 to 11.7 by axis. Of three sites it is on the one that is lowest at a charge of +1, by 0.09 and 0.18 eV in PBEsol. Its other charges were started only there, and on another site its levels may differ.", "Only the nearest neighbours are listed, so longer bonds may be left out.", "The remaining notes are on the crystal's structure and ground state.", "r²SCAN puts Cu's and Ag's filled d levels too high, so such a compound's gap is typically 0.8 to 1.5 eV too narrow, and can close."], "caution": "Some of these results are doubtful; see the notes after them.", "structure": {"cell": {"a": 4.821, "b": 10.358, "c": 6.986, "beta": 89.7}, "sites": [["Ag", "4e", 0.2293, 0.0848, 0.1271], ["Ag", "4e", 0.2217, 0.7492, 0.0965], ["Se", "4e", 0.2515, 0.0924, 0.6578], ["O", "4e", 0.1034, 0.6064, 0.8557], ["O", "4e", 0.2739, 0.5347, 0.313], ["O", "4e", 0.3124, 0.2186, 0.812]], "relaxed_in": "r²SCAN", "starting_structure": "a calculated one from the Materials Project"}, "values": {"host_band_gap_eV": 3.35, "stable_charges": [1, -1], "transition_levels": [{"charges": "+1/-1", "above_valence_band_eV": 2.27, "below_conduction_band_eV": 1.08}]}, "ground_state": {"method": "r²SCAN", "program": "our DFT code", "energy_above_hull_meV_per_atom": 0, "magnetic_order": "none"}, "notes_on_the_results": {"notes": ["VASP then ran HSE06 on three of the defect's structures and on the perfect cell, with the atoms held. Those are the states that were stable in r²SCAN or might become so, and the hybrid hasn't tested any other charge. The valence-band top is the perfect cell's highest level, moved by r²SCAN's step from its k-point to the true top, and the gap of 3.3 eV is HSE06's by our DFT code.", "As the Fermi level rises through the gap, the defect's charge goes from +1 to −1. (+1/−1) lies 2.27 eV above the valence-band top and 1.08 eV below the conduction-band bottom. It takes more than one electron at once (negative U), and there the charge 0 lies 0.16 eV higher.", "Counting from the valence-band top, the study from r²SCAN's energies, in the same gap, has (+1/0) at 2.10 eV; (0/−1) at 2.15 eV.", "At a charge of +1, it has 1 Se at 1.94 Å and 1 Ag at 2.47 Å, where O had 1 Se at 1.72 Å and 1 Ag at 2.36 Å. At a charge of −1, it has 2 Ag at 2.22 to 2.34 Å and 1 Se at 2.57 Å, where O had 1 Se at 1.72 Å and 1 Ag at 2.36 Å, and lies 0.9 Å off the site, and one O atom has moved 1.0 Å away from the defect's site.", "At a charge of 0, HSE06 leaves a force of 1.0 eV/Å, net of any in the perfect cell, on an atom of a localised state that misses being stable by 0.16 eV, so that state might gain up to some tenths of an eV by relaxing.", "At a charge of −1 at least one starting structure didn't settle, or rearranged the whole cell, and is left out.", "HSE06 often makes so wide a gap too narrow, by a few tenths of an eV or, in the widest, by over 2 eV, so levels may lie further from one edge or both than is given, and one just inside the true gap may be missed."]}, "run_times": {"this_property": ["Our DFT code, r²SCAN single point (24 atoms, 36 k-points): 17 s on 4 vCPUs (AMD EPYC).", "Our DFT code, HSE06 single point with band energies (24 atoms, 45 k-points, bands at 3 k-points): 5.8 min on 16 vCPUs (AMD EPYC).", "Our DFT code, r²SCAN single point with band energies (24 atoms, 72 k-points, bands at 4 k-points): 13 s on 16 vCPUs (AMD EPYC).", "Our DFT code, r²SCAN DFPT Γ-point phonons, permittivity and Born charges with their ground state (24 atoms, 48 k-points, further k-points of its own for the field's response): 2.4 min on 16 vCPUs (AMD EPYC).", "pydefect, finite-size charge corrections, 13 runs: 2 to 3 s each on 4 vCPUs (AMD EPYC), summing to 37 s.", "Its runs, timed or not, include those on the perfect crystal, and the semilocal search for the defect's structures."]}}